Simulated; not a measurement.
{"formula": "Cs3Ag2ZnF9", "space_group": "P4/mmm", "property": "band gap", "method": {"name": "HSE06, without phonons or spin–orbit coupling", "program": "dft", "known_error": "In our tests HSE06 closed several narrow gaps, of up to 0.3 eV, and an optical one of 0.75 eV. A zero can also be false where the real crystal has a lower symmetry."}, "notes": ["The calculation keeps the crystal's symmetry, so it could miss a gap that needs orbitals or charges to order, or atoms to pair."], "caution": "The crystal's structure or ground state is in some doubt; see the notes after the results.", "structure": {"cell": {"a": 4.329, "c": 13.267}, "sites": [["Cs", "1a", 0, 0, 0], ["Cs", "2g", 0, 0, 0.3404], ["Ag", "2h", 0.5, 0.5, 0.1719], ["Zn", "1d", 0.5, 0.5, 0.5], ["F", "1c", 0.5, 0.5, 0], ["F", "2e", 0, 0.5, 0.5], ["F", "2h", 0.5, 0.5, 0.3516], ["F", "4i", 0, 0.5, 0.1697]], "relaxed_in": "r²SCAN", "starting_structure": "a calculated one, made by putting other elements into a structure from the Materials Project or the Crystallography Open Database and relaxing it with the learned potential PET-OMat"}, "values": {"band_gap_eV": 0.0}, "ground_state": {"method": "r²SCAN", "program": "dft", "energy_above_hull_meV_per_atom": 23, "band_gap_eV": 0.0, "magnetic_order": "none"}, "notes_on_the_results": {"notes": ["The remaining notes are on the crystal's structure and ground state.", "The ground state's Fermi level lies about 0.9 eV below a gap of about 3.3 eV, with 2 holes between them for every 15 atoms.", "By the formula's charges, there are holes on its Ag or its anions, which r²SCAN may spread too far. So the real crystal may have moments or a gap, as most other salts with such holes do in our calculations."]}, "run_times": {"this_property": ["HSE06 single point with band energies (15 atoms, 98 k-points, bands at 3 k-points): 39 s on 16 vCPUs (Intel Xeon).", "HSE06 single point (15 atoms, 98 k-points): 23 s on 16 vCPUs (Intel Xeon).", "Together these used 17 vCPU-minutes."]}}